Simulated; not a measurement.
{"formula": "Pb3O2I2", "space_group": "Pnma", "property": "dielectric response", "method": {"name": "r²SCAN perturbation theory for the field, and r²SCAN+rVV10 finite displacements for the vibrations, at 0 K", "program": "dft", "known_error": "In our tests of r²SCAN on salts of Pb or Bi, without spin–orbit coupling, the static permittivity was typically 17% from the measured one and up to 68% (12 crystals), and no electronic permittivity under 10 was compared with a measurement."}, "notes": ["The indices and the reflectance, at normal incidence, hold well below the gap and above the vibrations, and the polarisability is by Clausius and Mossotti's relation. A single permittivity is a mean over directions, and the single index and the reflectance follow from the mean electronic permittivity. The principal indices are listed lowest first, and the birefringence is their spread.", "Tensors have x along a and y in the plane of a and b, and a Born tensor is that of the atom at its site's listed position, with a row for each direction of the field. An element's sites are numbered in the structure's order.", "The listed frequencies are harmonic, at Γ and transverse, with each degenerate set given once. Stability away from Γ wasn't calculated.", "The remaining notes are on the crystal's structure and ground state.", "The gap in r²SCAN+rVV10 is typically 20 to 30% too narrow, by our tests.", "With spin–orbit coupling a gap in r²SCAN+rVV10 is usually too narrow, so it needn't be nearer the real one than the gap without."], "caution": "Some of these results are doubtful; see the notes after them.", "values": {"static_permittivity": 17.8, "electronic_permittivity": 5.86, "ionic_permittivity": 11.9, "refractive_index": 2.42, "principal_refractive_indices": [2.399, 2.423, 2.438], "birefringence": 0.038, "reflectance_below_the_gap": 0.172, "electronic_polarisability_Å3_per_formula_unit": 29.4, "static_permittivity_tensor": [[17.3, 0, 0], [0, 20.5, 0], [0, 0, 15.5]], "electronic_permittivity_tensor": [[5.87, 0, 0], [0, 5.94, 0], [0, 0, 5.76]], "born_charges_e": [{"site": "Pb1", "mean": 3.2, "tensor": [[3.02, 0, -0.41], [0, 3.74, 0], [-0.17, 0, 2.84]]}, {"site": "Pb2", "mean": 3.04, "tensor": [[2.29, 0, 0.16], [0, 3.58, 0], [-0.12, 0, 3.26]]}, {"site": "Pb3", "mean": 3.4, "tensor": [[3.7, 0, 0.19], [0, 3.51, 0], [-0.04, 0, 3.01]]}, {"site": "O", "mean": -2.96, "tensor": [[-2.56, -0.29, -0.2], [-0.13, -3.73, -0.6], [-0.12, -0.22, -2.59]]}, {"site": "I1", "mean": -1.91, "tensor": [[-2.07, 0, -1.04], [0, -1.82, 0], [-0.88, 0, -1.85]]}, {"site": "I2", "mean": -1.8, "tensor": [[-1.81, 0, -0.39], [0, -1.54, 0], [-0.17, 0, -2.06]]}], "infrared_active_frequencies_cm-1": [14, 30, 39, 40, 46, 52, 52, 55, 57, 63, 70, 74, 75, 82, 84, 90, 91, 99, 103, 103, 135, 136, 202, 271, 312, 346, 352, 376, 390, 465, 471], "permittivity_that_each_adds": [0.0, 0.1, 0.29, 0.4, 0.93, 0.01, 0.13, 0.03, 1.68, 2.54, 0.0, 1.02, 0.05, 0.81, 0.13, 0.14, 0.16, 0.08, 0.07, 0.01, 0.0, 0.01, 1.25, 0.0, 0.58, 0.33, 0.84, 0.1, 0.11, 0.09, 0.01], "other_optical_frequencies_cm-1": [12, 28, 30, 31, 34, 37, 38, 54, 55, 57, 60, 60, 62, 62, 64, 70, 70, 72, 72, 76, 79, 81, 81, 82, 85, 85, 91, 94, 95, 96, 105, 121, 122, 131, 131, 202, 263, 264, 272, 278, 280, 327, 328, 352, 352, 353, 400, 400, 458, 466], "highest_polar_longitudinal_frequency_cm-1": 481}, "structure": {"cell": {"a": 17.883, "b": 5.954, "c": 7.481}, "sites": [["Pb", "4c", 0.0279, 0.25, 0.1505], ["Pb", "4c", 0.108, 0.25, 0.7095], ["Pb", "4c", 0.3396, 0.25, 0.5253], ["O", "8d", 0.0742, 0.5001, 0.9171], ["I", "4c", 0.2406, 0.25, 0.169], ["I", "4c", 0.4353, 0.25, 0.9078]], "relaxed_in": "r²SCAN+rVV10", "starting_structure": "a measured one from the Crystallography Open Database"}, "ground_state": {"method": "r²SCAN+rVV10", "program": "dft", "energy_above_hull_meV_per_atom": 0, "magnetic_order": "none"}, "notes_on_the_results": {"notes": ["Of the 11.9 that the ions add to the mean permittivity, 2.54 comes from the vibration at 63 cm⁻¹ (kinetic energy 71% I and 28% Pb), 1.68 from that at 57 cm⁻¹ (52% I and 48% Pb) and 1.25 from that at 202 cm⁻¹ (98% O). The lowest vibration that adds 0.1 or more is at 39 cm⁻¹ (76% I and 23% Pb), and adds 0.29. The polar vibrations' mean frequency, weighted by what each adds and taken over inverse squares, is 68 cm⁻¹.", "The lowest optical vibration's kinetic energy is 72% Pb and 25% I, and the highest one's 98% O.", "The lowest frequency is too near zero to tell whether the crystal would distort, since for such a vibration a real one under 20 cm⁻¹ can't be told from an imaginary one.", "The structure's symmetry forbids piezoelectricity.", "The remaining notes are on the crystal's structure and ground state.", "The ground state's band edges weren't searched for again with spin–orbit coupling, so its gap with that may be too wide."]}, "run_times": {"this_property": ["r²SCAN+rVV10 finite-difference Γ-point phonons with their ground state (28 atoms, 24 k-points): 4.6 min on 16 vCPUs (AMD EPYC).", "r²SCAN DFPT permittivity and Born charges with their ground state (28 atoms, 24 k-points, further k-points of its own for the field's response): 66 s on 16 vCPUs (Intel Xeon).", "Together these used 92 vCPU-minutes."]}}